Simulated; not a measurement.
{"formula": "PbC2O4", "space_group": "P-1", "property": "spin–orbit splittings at the band edges", "method": {"name": "r²SCAN with spin–orbit coupling", "program": "dft", "known_error": "In our tests on 11 semiconductors with no atom heavier than tellurium, r²SCAN's split-off energies were typically 5% under the measured ones (in Carrier and Wei, arXiv:cond-mat/0403409), while its gaps are usually too narrow, and its spin splittings have had only one test against measurement (Sakano et al., arXiv:1205.3005)."}, "notes": ["The bands, and so the gap, were made self-consistent with spin–orbit coupling, with no atom moved.", "The crystal has an inversion, which with time reversal keeps every level twofold, so no band's spins are split.", "Coordinates of k are in the reciprocal axes of the conventional cell.", "The remaining notes are on the crystal's structure and ground state.", "The gap in r²SCAN+rVV10 is typically 20 to 30% too narrow, by our tests."], "structure": {"cell": {"a": 5.426, "b": 5.559, "c": 6.874, "alpha": 70.61, "beta": 88.91, "gamma": 67.35}, "sites": [["Pb", "2i", 0.2301, 0.0882, 0.2426], ["C", "2i", 0.148, 0.4511, 0.5476], ["C", "2i", 0.375, 0.6238, 0.0041], ["O", "2i", 0.1975, 0.5886, 0.6403], ["O", "2i", 0.1831, 0.575, 0.0881], ["O", "2i", 0.3188, 0.2361, 0.5219], ["O", "2i", 0.3746, 0.8621, 0.925]], "relaxed_in": "r²SCAN+rVV10", "starting_structure": "a calculated one from the Materials Project"}, "values": {"r²SCAN_gap_without_the_coupling_eV": 3.12, "r²SCAN_gap_with_the_coupling_eV": 3.07, "valence_top_at": "near k = (0.6, 0.39, 0.02)", "conduction_bottom_at": "near k = (0.33, 0.42, −0.04)", "valence_spin_splitting_meV": 0, "valence_spin_splitting_coefficient_α_eV_Å": 0, "conduction_spin_splitting_meV": 0, "conduction_spin_splitting_coefficient_α_eV_Å": 0}, "ground_state": {"method": "r²SCAN+rVV10", "program": "dft", "energy_above_hull_meV_per_atom": 70, "magnetic_order": "none"}, "notes_on_the_results": {"notes": ["Without the coupling, neither edge is a threefold level that lies clear of the other bands, so no split-off energy is given."]}, "run_times": {"this_property": ["r²SCAN single point (14 atoms, 60 k-points): 12 s on 4 vCPUs (AMD EPYC).", "r²SCAN single point (14 atoms, 245 k-points): 11 s on 16 vCPUs (AMD EPYC).", "r²SCAN single point with band energies (14 atoms, 60 k-points, bands at 191 k-points): 14 s on 16 vCPUs (AMD EPYC).", "r²SCAN single point with band energies, 2 runs (14 atoms, 60 k-points, bands at 45 k-points): 13 to 19 s each on 4 vCPUs (AMD EPYC).", "r²SCAN+SOC single point with band energies (14 atoms, 60 k-points, with a search for the band edges over many further k-points): 13 s on 16 vCPUs (AMD EPYC).", "Together these used 13 vCPU-minutes."]}}